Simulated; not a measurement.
{"formula": "NaSrBiO3", "space_group": "P2_1/m", "property": "relaxed structure and formation energy", "method": {"name": "r²SCAN", "program": "dft", "known_error": "On oxides and halides in our tests, it missed measured formation enthalpies by 0.07 eV per atom and volumes by 1% on average. Its competing phases and elements may have used any of our builds. Put on one zero, their energies agreed within 0.13 meV per atom in nine of ten, but about one magnetic run in fifty ended in another state."}, "notes": ["A learned potential took the relaxation's first steps, and DFT finished it. No distortion of lower symmetry was looked for, except any that an order of spins or orbitals brings, so the crystal may be unstable against one.", "The values with spin–orbit coupling rest on a further run, with no atom moved. All the others leave it out. In our tests on four compounds of Pb, formation energies lay 0.12 eV per atom below measured enthalpies on average without the coupling, and 0.03 below with it.", "The hull is built from a list of measured and predicted phases of these elements, in the same method. Most of those were relaxed by a learned potential and then loosely by DFT, which in a few left the potential's cell as it was.", "Without spin–orbit coupling, which lowers free atoms of Tl, Pb, Bi and Po, the cohesive energy is too high.", "A label such as O1 counts that element's sites, in the structure's order.", "The formation energy is relative to bcc Na, fcc Sr (ferromagnetic in r²SCAN, unlike the real metal; the moments lower that metal by about 8 meV per Sr atom), rhombohedral Bi and O₂ molecules.", "Our list of phases has no other structure of this formula, so none was compared.", "With spin–orbit coupling a gap in r²SCAN is usually too narrow, so it needn't be nearer the real one than the gap without."], "values": {"formation_energy_eV_per_atom": -1.95, "energy_above_hull_meV_per_atom": 53, "cohesive_energy_eV_per_atom": 4.23, "band_gap_eV": 2.69, "gap_is_direct": false, "least_direct_gap_eV": 2.82, "density_g_per_cm3": 6.26, "volume_Å3_per_atom": 16.26, "magnetic_order": "none", "formation_energy_with_spin_orbit_eV_per_atom": -1.88, "band_gap_with_spin_orbit_eV": 2.41, "least_direct_gap_with_spin_orbit_eV": 2.56, "dimensions_of_bonding": 3, "is_polar": false, "nearest_neighbours_Å": {"Bi–O": 2.12, "Na–O": 2.42, "Sr–O": 2.5}, "neighbours": {"Na": "5 O (1 at 2.42, 2 at 2.44 and 2 at 2.52 Å) [NaO₅ square pyramid]", "Sr": "6 O at 2.50 to 2.61 Å [SrO₆ octahedron, angles 79 to 106°]", "Bi": "5 O (1 at 2.12, 2 at 2.37 and 2 at 2.48 Å) [BiO₅ square pyramid]", "O1": "2 Bi at 2.48 Å and 3 Sr (1 at 2.50 and 2 at 2.53 Å)", "O2": "1 Bi at 2.12 Å, 2 Na at 2.44 Å and 2 Sr at 2.52 Å", "O3": "2 Bi at 2.37 Å, 3 Na (1 at 2.42 and 2 at 2.52 Å) and 1 Sr at 2.61 Å"}, "shortest_distances_of_other_pairs_Å": {"Na–Na": 3.2, "Na–Bi": 3.34, "Na–Sr": 3.46, "Sr–Sr": 3.5, "Bi–Bi": 3.5, "Sr–Bi": 3.55}, "lowest_mixture_of_other_formulas": [{"formula": "Sr2Bi2O5", "space_group": "Pnma", "share_of_atoms": 0.5, "formation_energy_eV_per_atom": -2.13, "structure_is_from": "the Materials Project"}, {"formula": "Na3BiO3", "space_group": "I-43m", "share_of_atoms": 0.389, "formation_energy_eV_per_atom": -1.563, "structure_is_from": "the Materials Project"}, {"formula": "SrO", "space_group": "Fm-3m", "share_of_atoms": 0.111, "formation_energy_eV_per_atom": -2.976, "structure_is_from": "the Materials Project"}], "energy_above_that_mixture_meV_per_atom": 53}, "structure": {"cell": {"a": 6.46, "b": 3.503, "c": 8.65, "beta": 94.8}, "sites": [["Na", "2e", 0.2083, 0.25, 0.0118], ["Sr", "2e", 0.5851, 0.25, 0.3204], ["Bi", "2e", 0.8994, 0.25, 0.6767], ["O", "2e", 0.2838, 0.25, 0.4846], ["O", "2e", 0.6447, 0.25, 0.8158], ["O", "2e", 0.9275, 0.25, 0.1795]], "relaxed_in": "r²SCAN", "before_relaxation": {"source": "a calculated one from the Alexandria database", "space_group": "P2_1/m", "cell": {"a": 6.465, "b": 3.547, "c": 8.754, "beta": 93.93}, "sites": [["Na", "2e", 0.2156, 0.25, 0.0117], ["Sr", "2e", 0.5845, 0.25, 0.3214], ["Bi", "2e", 0.9017, 0.25, 0.6775], ["O", "2e", 0.2754, 0.25, 0.4879], ["O", "2e", 0.6357, 0.25, 0.8162], ["O", "2e", 0.9258, 0.25, 0.1814]]}}, "notes_on_the_results": {"notes": ["Through its 5 O, Na shares edges with 4 Na, 1 Sr and 3 Bi, and corners with 5 Sr and 2 Bi. Through its 6 O, Sr shares edges with 1 Na, 4 Sr and 3 Bi, and corners with 5 Na and 4 Bi. Through its 5 O, Bi shares edges with 3 Na, 3 Sr and 2 Bi, and corners with 2 Na and 4 Sr.", "No moments survive from a start with parallel spins.", "The band gap is indirect, from a point near k = (0, 0.35, 0) to the zone-boundary point k = (0.5, 0, 0). The least direct gap lies at the zone-boundary point k = (0.5, 0, 0). Here k is in the reciprocal axes of the conventional cell.", "Without spin–orbit coupling, a wide gap in r²SCAN of an oxide of Bi is typically within about 10% of the measured edge of absorption."]}, "run_times": {"relaxation_and_ground_state": ["The learned potential PET-MAD, first guess at the structure, which DFT may not use (12 atoms): 12 s on 4 vCPUs (AMD EPYC).", "r²SCAN single point, 3 runs (12 atoms): from 8 s (36 k-points) to 22 s (210 k-points) on 4 vCPUs (Intel Xeon), summing to 47 s.", "r²SCAN relaxation (12 atoms, 48 k-points, 7 steps): 17 s on 4 vCPUs (Intel Xeon).", "r²SCAN single point with band energies (12 atoms, 48 k-points, bands at 118 k-points): 11 s on 16 vCPUs (Intel Xeon).", "r²SCAN single point with band energies, 2 runs (12 atoms, 48 k-points): 10 s (bands at 20 k-points) and 11 s (bands at 34 k-points) on 4 vCPUs (Intel Xeon).", "r²SCAN+SOC single point with band energies, 2 runs (12 atoms, 36 k-points): 11 s (bands at 14 k-points) and 15 s (with a search for the band edges over many further k-points) on 16 vCPUs (Intel Xeon).", "Together these used 16 vCPU-minutes."]}}